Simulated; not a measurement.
{"formula": "CsMnUS3", "space_group": "Cmcm", "property": "a calculation that gave no result", "of": {"calculation": "a sum over the Fermi surface"}, "method": {"name": "a sum over the Fermi surface, for the crystal as relaxed in r²SCAN+rVV10", "program": "dft"}, "notes": ["The remaining notes are on the crystal's structure and ground state.", "A partly filled 5f shell has several states in r²SCAN, and a calculation can end in one that is up to 0.1 eV per atom above the lowest, with another gap and another ranking of the magnetic orders.", "The ground state's moments on uranium are the spins alone, without the orbital moments that spin–orbit coupling brings. The real moments on uranium, and their order, may be quite different, or they may vanish.", "r²SCAN puts the filled 5f levels of uranium too high and the empty ones too low, which can close a gap, and then makes its magnetic order unreliable.", "Without a U, r²SCAN+rVV10 can turn an insulating sulfide or selenide with moments into a metal, as r²SCAN did GaV₄S₈ in our tests, though most such metals had no gap in HSE06 either.", "r²SCAN+rVV10 can give a metal moments that are too large, or that the real one lacks, and can choose the wrong order."], "caution": "The crystal's structure or ground state is in some doubt; see the notes after the results.", "structure": {"cell": {"a": 4.028, "b": 15.285, "c": 10.663}, "sites": [["Cs", "4c", 0, 0.2643, 0.25], ["Mn", "4c", 0, 0.5413, 0.25], ["U", "4a", 0, 0, 0], ["S", "4c", 0, 0.9519, 0.25], ["S", "8f", 0, 0.3813, 0.5591]], "relaxed_in": "r²SCAN+rVV10", "starting_structure": "a calculated one from the Open Quantum Materials Database"}, "ground_state": {"method": "r²SCAN+rVV10", "program": "dft", "energy_above_hull_meV_per_atom": 3, "magnetic_order": "ferrimagnetic", "kind_of_order_is_decided_in_this_method": false}, "notes_on_the_results": {"notes": ["The sums over the Fermi surface didn't settle. Its pockets are too small for the densest k-meshes that were used.", "The remaining notes are on the crystal's structure and ground state.", "The magnetic order is undecided, since the lowest states are too close to rank with confidence."]}, "run_times": {"this_calculation": ["r²SCAN+rVV10 single point with band energies, 38 runs (12 atoms, 288 k-points, spin-polarised): from 87 s (bands at 707 k-points) to 7.6 min (bands at 708 k-points) on 16 vCPUs, summing to 2.6 h.", "BoltzTraP2, band interpolation and Boltzmann transport, 5 runs (12 atoms, 7 bands): from 2 s (64 irreducible k-points) to 22 s (2,024 irreducible k-points) on 4 vCPUs (AMD EPYC), summing to 35 s.", "BoltzTraP2, band interpolation and Boltzmann transport, 2 runs (12 atoms, 7 bands): 1.8 min (5,783 irreducible k-points) and 26 min (15,561 irreducible k-points) on 32 vCPUs (Intel Xeon).", "Together these used 56 vCPU-hours."]}}